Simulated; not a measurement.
{"formula": "Ge(SO3)2", "space_group": "P2_1/c", "property": "point defect", "of": {"defect": "Al on Ge's site"}, "method": {"name": "DD-RSH-CAM supercell at one k-point, with the atoms held where r²SCAN left them after a search in PBEsol, and corrected for its size", "program": "VASP 6.6.1, with our DFT code for the band gap and the permittivities, and pydefect 0.10.1 for the correction", "known_error": "Four deep acceptors' levels were 0.4 to 1.2 eV deeper than measured."}, "notes": ["Charges from +3 to −1 were calculated, in a supercell of 72 atoms whose images lie 9.8 Å apart. There, at one mean-value k-point, away from Γ, VASP relaxed 16 defect structures with PBEsol, and then, with r²SCAN, the best at each charge that the defect held. A relaxation stops, often at its first step in the second functional, once it is predicted to gain under 4 meV more in the first or 8 meV in the second, and that gain is counted. One that runs out of steps may have up to 50 meV left. The size correction (after Kumagai and Oba) uses a static permittivity of 6.0 to 8.7 by axis.", "VASP then ran DD-RSH-CAM on four of the defect's structures and on the perfect cell, with the atoms held. Those are the states that were stable in r²SCAN or might become so, and the hybrid hasn't tested any other charge. The valence-band top is the perfect cell's highest level, moved by r²SCAN's step from its k-point to the true top, and the gap of 7.3 eV is DD-RSH-CAM's by our DFT code. DD-RSH-CAM's share of exact exchange falls from 100% at short range to 33% at long range, which is the inverse of the crystal's electronic permittivity, and is half way between at 0.3 Å.", "Each charge's spin was chosen at a k-point that splits degenerate levels, and in PBEsol unless another came close there, so a higher one may be the true one. Only the nearest neighbours are listed, so longer bonds may be left out.", "In our tests on nine oxides of Zn, Cd or main-group metals, DD-RSH-CAM's gap was always wider than the measured one, by 0.7 eV on average. So this gap may be too wide, and levels may lie nearer one edge or both than is given.", "The remaining notes are on the crystal's structure and ground state.", "The gap in r²SCAN is typically 20 to 30% too narrow, by our tests."], "caution": "Some of these results are doubtful; see the notes after them.", "values": {"host_band_gap_eV": 7.27, "stable_charges": null, "transition_levels": [{"charges": "+2/0", "above_valence_band_eV": null, "below_conduction_band_eV": null}, {"charges": "0/-1", "above_valence_band_eV": 2.7, "below_conduction_band_eV": 4.57}]}, "structure": {"cell": {"a": 4.907, "b": 6.643, "c": 8.67, "beta": 123.88}, "sites": [["Ge", "2a", 0, 0, 0], ["S", "4e", 0.32, 0.1866, 0.8086], ["O", "4e", 0.206, 0.0934, 0.2457], ["O", "4e", 0.2771, 0.1717, 0.9733], ["O", "4e", 0.3035, 0.7152, 0.5857]], "relaxed_in": "r²SCAN", "starting_structure": "a guess, made by putting other elements into another crystal's structure, and relaxing or resizing it with learned potentials"}, "ground_state": {"method": "r²SCAN", "program": "our DFT code", "energy_above_hull_meV_per_atom": 32, "magnetic_order": "none"}, "notes_on_the_results": {"notes": ["The study in r²SCAN has these doubts. At a charge of +2, but for the move of the valence-band top to HSE06's, holes are bound hardly more deeply than in the perfect crystal, if at all, and may lie on the host. So that charge isn't counted. By this method a hole also traps itself in the perfect crystal, by 1.32 eV, so no more than the rest of its depth binds it to the defect. Whether a charge more positive than 0 is stable isn't known, since that turns on an energy that this method can't give. The hybrid ran only on its structures, so a level beside a charge of +2 isn't settled here either.", "As the Fermi level rises through the gap, the defect's charge seems to go from +2 to 0, then −1. (+2/0) isn't settled: at a charge of +1, a further electron may well be held like the one before it, but this method can't show by how much. Whatever that state's energy, the charges +2 and 0 cross 1.82 eV above the valence-band top and 5.45 eV below the conduction-band bottom. The charge of 0 may not be stable at all, since the state at a charge of +1 may lie lower. (0/−1) lies 2.70 eV above the valence-band top and 4.57 eV below the conduction-band bottom.", "Counting from the valence-band top, the study from r²SCAN's energies, in HSE06's gap of 5.1 eV, has (+2/0) unsettled at 0.30 eV; (0/−1) at 2.18 eV. That puts (0/−1) 2.89 eV below HSE06's conduction-band bottom. That study's energy at a charge of 0 isn't plain r²SCAN's, whose self-interaction tends to spread a carrier. The trapped hole's energy is taken from its orbital, as calculated in the same structure without that carrier. Not all of that study's levels are settled.", "At a charge of −1, it has 6 O at 1.89 Å, where Ge had 6 O at 1.89 Å. At a charge of 0, with one unpaired electron and 97% of the atoms' spin on one S and three O, it has 6 O at 1.84 to 1.99 Å, where Ge had 6 O at 1.89 Å. At a charge of +2, with three unpaired electrons, it has 6 O at 1.81 to 1.99 Å, where Ge had 6 O at 1.89 Å.", "At a charge of 0, DD-RSH-CAM leaves a force of 1.3 eV/Å, net of any in the perfect cell, on an atom, so that state might gain up to some tenths of an eV by relaxing. With self-interaction taken out, the study in r²SCAN traps a hole 2.18 eV from the valence-band top, at a charge of 0. Methods can differ by half an eV or more on such a carrier, even on one structure.", "In r²SCAN another spin lay about as low at a charge of +2. The hybrid wasn't run with that spin, so such a charge may be more stable than it seems here."]}, "run_times": {"this_property": ["Our DFT code, r²SCAN DFPT permittivity and Born charges with their ground state (18 atoms, 48 k-points, further k-points of its own for the field's response): 20 s on 16 vCPUs (Intel Xeon).", "Our DFT code, RPA@r²SCAN dielectric matrix at one q-point with its ground state (18 atoms, 2 k-points, 979 empty bands, 150 eV screening cutoff): 15 s on 16 vCPUs (AMD EPYC).", "Our DFT code, DD-RSH-CAM single point (18 atoms, 24 k-points): 38 s on 16 vCPUs (AMD EPYC).", "Our DFT code, DD-RSH-CAM's screened stand-in single point with band energies (18 atoms, 24 k-points, bands at 1 k-point): 39 s on 16 vCPUs (AMD EPYC).", "Our DFT code, r²SCAN single point (18 atoms, 48 k-points): 13 s on 4 vCPUs (Intel Xeon).", "Our DFT code, HSE06 single point with band energies (18 atoms, 24 k-points, bands at 1 k-point): 39 s on 16 vCPUs (AMD EPYC).", "Our DFT code, r²SCAN single point with band energies (18 atoms, 72 k-points, bands at 4 k-points): 13 s on 4 vCPUs (AMD EPYC).", "Our DFT code, r²SCAN DFPT Γ-point phonons, permittivity and Born charges with their ground state (18 atoms, 48 k-points, further k-points of its own for the field's response): 35 s on 16 vCPUs (AMD EPYC).", "pydefect, finite-size charge corrections, 26 runs: 2 to 6 s each on 4 vCPUs, summing to 78 s.", "Its runs, timed or not, include those on the perfect crystal, and the semilocal search for the defect's structures."]}}